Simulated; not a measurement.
{"formula": "SeS", "space_group": "C2", "property": "effective masses", "method": {"name": "r²SCAN+rVV10 without spin–orbit coupling or phonons, as the bare bands' conductivity masses, averaged over each edge's carriers at 300 K", "program": "The DFT code and BoltzTraP2 26.3.1", "known_error": "In our tests against HSE06 with spin–orbit coupling, r²SCAN's mean masses were 8% off for the electrons of 12 semiconductors and 13% off for the holes of nine, which were mostly too light."}, "notes": ["A carrier's mass is the harmonic mean over directions.", "The distance to the next band is the least at one k-point, among the states within 0.1 eV of the edge.", "Coordinates of k are in the reciprocal axes of the conventional cell.", "The remaining notes are on the crystal's structure and ground state.", "The gap in r²SCAN+rVV10 is typically 20 to 30% too narrow, by our tests."], "caution": "The crystal's structure or ground state is in some doubt; see the notes after the results.", "structure": {"cell": {"a": 8.058, "b": 5.38, "c": 5.014, "beta": 89.93}, "sites": [["Se", "4c", 0.1086, 0, 0.1683], ["S", "4c", 0.0966, 0.3586, 0.3542]], "relaxed_in": "r²SCAN+rVV10", "starting_structure": "a calculated one from the Alexandria database"}, "values": {"electron_mass_mₑ": 0.72, "electron_masses_by_direction_mₑ": {"at 24° from c": 0.29, "at 24° from the normal to the bc plane": 2.2, "along b": 3.4}, "electron_density_of_states_mass_mₑ": 1.3, "effective_density_of_conduction_states_at_300_K_per_cm3": 3.5e+19, "conduction_bottom_at": "Γ", "distance_to_the_next_conduction_band_eV": 0.36, "hole_mass_mₑ": 0.92, "hole_masses_by_direction_mₑ": {"along b": 0.57, "at 35° from c": 1.1, "at 35° from the normal to the bc plane": 1.7}, "hole_density_of_states_mass_mₑ": 1.5, "effective_density_of_valence_states_at_300_K_per_cm3": 4.8e+19, "valence_top_at": "near k = (0, 0.44, 0)", "distance_to_the_next_valence_band_eV": 0.97}, "ground_state": {"method": "r²SCAN+rVV10", "program": "dft", "energy_above_hull_meV_per_atom": 56, "magnetic_order": "none"}, "notes_on_the_results": {"notes": ["The remaining notes are on the crystal's structure and ground state.", "The crystal's relaxation moved far from the starting structure.", "Another structure of this formula, one built by analogy with a form of TeSe, in space group P1, lies 14 meV per atom below the crystal."]}, "run_times": {"this_property": ["r²SCAN+rVV10 single point with band energies, 5 runs (4 atoms, 72 k-points): from 11 s (bands at 134 k-points) to 18 s (bands at 257 k-points) on 4 vCPUs, summing to 74 s.", "BoltzTraP2, band interpolation and Boltzmann transport (4 atoms, 3 bands, 644 irreducible k-points): 11 s on 4 vCPUs (Intel Xeon).", "Together these used 5.7 vCPU-minutes."]}}